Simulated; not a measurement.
{"formula": "GeSi", "crystal": "ordered SiGe", "space_group": "F-43m", "property": "how much a point defect lowers the lattice thermal conductivity", "of": {"defect": "Er on Si's site", "site": "4c (0.25, 0.25, 0.25)", "charge": -1, "unpaired_electrons": 0, "guest's_distance_from_that_site_in_r²SCAN_Å": 0.76, "masses_amu": {"Er": 167.3, "Si": 28.1}, "1e20_per_cm3_as_percent_of_the_atoms": 0.21}, "series": ["Defects on Si's site in ordered SiGe, at a charge of −1, as scatterers of heat", "Er on Si's site in ordered SiGe, at each charge, as a scatterer of heat", "Er on Si's site in different crystals, at a charge of −1, as a scatterer of heat"], "method": {"programs": "VASP 6.6.1 for the forces, phono3py 4.13 for three-phonon scattering and the Boltzmann equation, FourPhonon 1.3 for four-phonon scattering, and our own scripts for the sum over the three lowest branches, isotope scattering (by Tamura's formula), relaxations, force constants and T-matrix", "steps": ["The defect's spin and starting structure were taken from a separate search of ours in VASP, among several structures. By that search's energies in r²SCAN, set against HSE06's band edges, this is its stable charge for Fermi levels from 0.48 to 1.09 eV above the valence-band top, in a gap of 1.09 eV.", "It was relaxed in r²SCAN in supercells of 64 and 216 sites, and from r²SCAN's structure in HSE06 and in PBEsol in 64, each at that method's own lattice constants, in a uniform background charge. Since one k-point can distort a defect in the small supercell, r²SCAN relaxed it there with 4 symmetric ones, and the force that one alone then leaves was taken out of the other two methods' relaxations. Its distances and stretching constants are given for the large supercell in r²SCAN, and for the small one in the other two.", "In each of those, force constants were calculated for the guest and its first neighbours, and for any far-moved or spin-bearing atoms and their neighbours, by moves of ±0.02 Å, with symmetry used for equivalent atoms. In r²SCAN's small supercell that was done for the nearest 17 atoms, out to about the second neighbours, and every method takes the outer ones' part from there. HSE06 and PBEsol take the change from the small supercell to the large one from r²SCAN. Further out, to about 11 Å, the change in the force constants comes from the defect's strain and the pure crystal's third-order constants.", "Each phonon's rate of scattering is the T-matrix's, which holds to all orders for one defect in an endless crystal (after Mingo and others, 2010). It's averaged over the defect's orientations, multiplied by the concentration, and added to the phonon's other rates. A rate that is given for a frequency is a weighted mean over the phonons within about 12% of it, each scaled to it as the fourth power (or within about 20% and as the square, for the pure crystal's). So near a sharp resonance it can be far from the rate at that very frequency. Mass and bonds interfere, so their separate parts don't add up to the whole. A resonance here is a frequency at which one scattering channel's phase shift rises through an odd multiple of π/2, where that channel scatters as strongly as it can. It may be sharp or very broad, and is counted only if the shift goes on by at least 0.1π before it falls back. The shifts are found with the crystal's spectrum smoothed over about 0.2% of its highest frequency, so a resonance that needs a sharper feature of that spectrum, such as a flat band's edge, isn't counted. In 200 tests on coarser grids of frequencies and wavevectors, 96% gave the same result within 3%. In the others the lowest resonance moved by up to 60%, or was found on only one grid.", "The pure crystal was relaxed in each method, at 0 K and with no thermal expansion. HSE06's was relaxed in r²SCAN with the hybrid's change in the forces and stress added, as found in a supercell of 64 atoms.", "Its harmonic force constants come from moving each atom by ±0.02 Å, in r²SCAN in a supercell of 216 atoms. HSE06's and PBEsol's are those, plus the method's own difference from r²SCAN in 64 atoms. Each supercell has one k-point, away from Γ, and a cutoff of 420 eV. The host's Ge has its d shell in the PAW core. The dipoles' long-range part has VASP's Born charges in PBEsol, and the electronic permittivity in r²SCAN from our DFT code.", "Its third- and fourth-order constants were fitted to the forces in small, randomly shaken supercells, in r²SCAN and in PBEsol. HSE06 has no fit of its own. It takes r²SCAN's, with the third order multiplied by 1.01, the ratio of the two methods' cubic forces in one shaken supercell.", "The conductivity is the lattice's alone, with three-phonon, four-phonon and natural isotope scattering, and is a mean over directions unless one is named. Relaxation times were summed over a mesh of 29,791 wavevectors, except in the three lowest branches, which our own script summed over 6,000 distinct ones that crowd towards Γ. There the three- and four-phonon rates are interpolated, with the three-phonon ones near Γ calculated on meshes two and four times as fine. For longer waves than were calculated, both are taken to fall as the square of the frequency. What the full solution of the Boltzmann equation adds to the relaxation times' result was taken from a mesh of 9,261 wavevectors, and the tunnelling between branches was added."], "known_error": "This method missed our pass mark against measurements at 300 K. For 11 impurities that give few free carriers, r²SCAN's added thermal resistivity is typically off by a factor of 1.6, either way, where the mark was 1.5. The worst three are off by 2.5 to 3, and the conductivity itself typically by 22%. Of 21 pairs of their samples that differ clearly, 15 are in the right order. A twelfth impurity gave no result. It's much worse for dopants that give free carriers. For five in Si, 3C-SiC and GaN, the measured added resistivity is typically four times r²SCAN's, and can be far more, probably because the carriers' own scattering is left out. So these values aren't those of a crystal with that many free carriers. The change in the force constants is cut off beyond the nearest atoms, in every method alike. Against r²SCAN's own forces for a frozen sound wave, on ten dopants, that put the bonds' part of the scattering off by about 10% in the middle of the acoustic band, and by a typical factor of 1.5 (2.7 at worst) at the lowest frequencies tested, either way. Against published calculations of 12 defects, r²SCAN's added resistivity is within 40% for nine. For three shallow dopants it's about two to four times smaller than theirs, which we haven't explained."}, "results": {"r²SCAN": {"mean_conductivity_at_300_K_without_free_carriers_W_per_m_K": {"pure": 128, "1e17 per cm³": 125, "1e18 per cm³": 112, "1e19 per cm³": 69.5, "1e20 per cm³": 25.7, "1e21 per cm³": 8.14}, "defects_per_cm3_that_lower_it_by": {"a tenth": 7.4e+17, "half": 1.3e+19}, "with_1e20_defects_per_cm3": {"fall_at_300_K_percent": 80, "added_thermal_resistivity_at_300_K_m_K_per_kW": 31, "conductivity_at_300_K_with_part_of_the_scattering_W_per_m_K": {"the change of mass alone": 47.5, "the change of the bonds alone": 28.5}, "other_conductivities_W_per_m_K": {"at 200 K": {"pure": 194, "with_defects": 33.6}, "at 400 K": {"pure": 95.0, "with_defects": 21.8}, "at 600 K": {"pure": 61.1, "with_defects": 17.5}, "with boundaries that limit free paths to 20 nm, at 300 K": {"pure": 10.5, "with_defects": 6.59}, "with boundaries that limit free paths to 100 nm, at 300 K": {"pure": 29.5, "with_defects": 11.4}, "with boundaries that limit free paths to 1000 nm, at 300 K": {"pure": 73.1, "with_defects": 15.2}}, "below_which_half_of_the_heat_is_carried_by_relaxation_times_at_300_K": {"frequency_THz": {"pure": 2.1}, "free_path_nm": {"pure": 780}}, "mean_scattering_rates_of_phonons_at_300_K_per_ns": {"0.5 THz": {"by_the_defects": 0.36, "by_their_mass_alone": 0.038, "by_their_bonds_alone": 0.2, "in_the_pure_crystal": 0.74}, "1 THz": {"by_the_defects": 400, "by_their_mass_alone": 0.8, "by_their_bonds_alone": 6.7, "in_the_pure_crystal": 1.9}, "1.5 THz": {"by_the_defects": 180, "by_their_mass_alone": 7.6, "by_their_bonds_alone": 400, "in_the_pure_crystal": 2.6}, "2 THz": {"by_the_defects": 59, "by_their_mass_alone": 92, "by_their_bonds_alone": 120, "in_the_pure_crystal": 4.0}, "3 THz": {"by_the_defects": 120, "by_their_mass_alone": 56, "by_their_bonds_alone": 120, "in_the_pure_crystal": 22}, "4 THz": {"by_the_defects": 110, "by_their_mass_alone": 34, "by_their_bonds_alone": 99, "in_the_pure_crystal": 33}}}, "lowest_resonance": {"frequency_THz": 0.94}, "the_guest's_neighbours": [{"to": "3 Ge", "distance_Å": 2.76, "stretching_constant_eV_per_Å2": 6.2}, {"to": "1 Ge", "distance_Å": 2.91, "stretching_constant_eV_per_Å2": 4.7}], "Si's_neighbours_in_the_pure_crystal": [{"to": "4 Ge", "distance_Å": 2.4, "stretching_constant_eV_per_Å2": 7.3}], "principal_stiffnesses_against_moving_that_atom_alone_eV_per_Å2": {"Er": [5.5, 5.5, 10.9], "Si in the pure crystal": [13.1, 13.1, 13.1]}}, "HSE06": {"no_result": "Its force constants in HSE06, in the small supercell, leave one distortion unstable, but relaxing along that gained under 1 meV. So either its well is too flat for these force constants to resolve, or the single k-point has softened it, and no harmonic scattering rates can be given."}, "PBEsol": {"no_result": "Relaxed in PBEsol with one k-point, it left r²SCAN's structure, so it was relaxed again with 4 symmetric ones. Its force constants, which have one k-point, then leave a distortion unstable, along which it gains under 1 meV with the symmetric ones. So that is probably the single k-point's doing, and no harmonic scattering rates can be given."}}, "agreement": "Fewer than two methods gave a result, so there's nothing to compare.", "structure": {"host": {"cell_in_Å": {"r²SCAN": {"a": 5.553}, "HSE06": {"a": 5.546}, "PBEsol": {"a": 5.56}}, "sites_in_r²SCAN": [["Ge", "4a", 0.0, 0.0, 0.0], ["Si", "4c", 0.25, 0.25, 0.25]], "starting_structure": "a calculated one from the Materials Project"}, "the_guest's_place_in_r²SCAN_as_fractions_of_the_cell": [0.329, 0.329, 0.171], "nearby_atoms_in_r²SCAN_in_Å_from_the_guest_with_x_along_a_and_y_in_the_plane_of_a_and_b": [["Er", 0.0, 0.0, 0.0], ["Ge", -1.83, -1.83, -0.97], ["Ge", 0.97, -1.83, 1.83], ["Ge", -1.83, 0.97, 1.83], ["Ge", 1.68, 1.68, -1.68], ["Si", 2.37, 2.37, 0.51], ["Si", -0.51, 2.37, -2.37], ["Si", 2.37, -0.51, -2.37], ["Si", -3.24, -0.48, -2.35], ["Si", 2.35, -0.48, 3.24], ["Si", 2.35, -3.24, 0.48], ["Si", -0.48, -3.24, -2.35], ["Si", -3.24, 2.35, 0.48], ["Si", -0.48, 2.35, 3.24], ["Ge", -1.87, 0.92, -3.73], ["Ge", 3.73, 0.92, 1.86], ["Ge", 3.73, -1.86, -0.92], ["Ge", 0.92, -1.86, -3.73], ["Ge", -1.87, 3.73, -0.92], ["Ge", 0.92, 3.73, 1.86]]}, "notes": {"on all the methods": ["These values are for this defect alone, spread at random, with no clusters or precipitates. The higher concentrations may be far more than the crystal can dissolve.", "A charged defect comes with free carriers or with other defects that balance its charge, and their own scattering is left out, as is any heat that carriers conduct. For a shallow dopant, the free carriers can scatter more than the dopant does.", "The 4f electrons of Er are held in the core, as many as Er³⁺ has.", "In r²SCAN the guest has moved 0.8 Å off the site of the Si that it replaces, so it isn't a plain substitution.", "Spin–orbit coupling is left out.", "In r²SCAN, the added resistivity at 1e20 per cm³ changes by 2.2% without the finest mesh of wavevectors, by relaxation times, and by 2.3% if the second neighbours' own force constants come from the strain alone.", "In the small supercell, one k-point leaves a force of up to 0.22 eV/Å in r²SCAN on the structure that was relaxed with several. So the defect feels its periodic images strongly there, and the other methods' differences from r²SCAN are less sure.", "The real material's atoms are disordered, which scatters phonons strongly. This ordered model conducts much better, so a defect lowers its conductivity by a larger share.", "The pure crystal's own force constants and scattering rates were calculated once beforehand, in 105 core-hours, which the runs below leave out.", "VASP prints its BRMIX warning once in a charged cell's first, rough run, since that starts from neutral atoms' density. That one is harmless."], "on r²SCAN": ["The guest is held so loosely that it would move by 0.18 Å (root mean square) along its softest direction at 300 K, against 0.08 Å in the pure crystal. Harmonic force constants describe that poorly, so these values are rough."]}, "run_times": ["r²SCAN relaxation in VASP, 2 runs (64 to 216 atoms): 441 to 1,133 s each on 32 vCPUs (AMD EPYC, Intel Xeon).", "r²SCAN relaxation in VASP (64 atoms): 85 s on 16 vCPUs (AMD EPYC).", "r²SCAN force constants in VASP (64 atoms): 946 s on 16 vCPUs (Intel Xeon).", "the change in the force constants, and the supercell's stability, 6 runs: 1 to 3 s each on 4 vCPUs (AMD EPYC, Intel Xeon).", "r²SCAN force constants in VASP, 4 runs (216 atoms): 1,018 to 1,578 s each on 32 vCPUs (AMD EPYC, Intel Xeon).", "the T-matrix, and the Boltzmann equation in phono3py: 315 s on 16 vCPUs (AMD EPYC).", "the scattering's phase shifts, for any resonances: 104 s on 16 vCPUs (AMD EPYC).", "HSE06 relaxation in VASP, 4 runs (64 atoms): 240 to 1,924 s each on 16 vCPUs (AMD EPYC).", "HSE06 force constants in VASP, 2 runs (64 atoms): 2,087 to 16,457 s each on 16 vCPUs (Intel Xeon).", "PBEsol relaxation in VASP, 5 runs (64 atoms): 26 to 253 s each on 16 vCPUs (AMD EPYC, Intel Xeon).", "PBEsol force constants in VASP, 2 runs (64 atoms): 308 to 429 s each on 16 vCPUs (AMD EPYC).", "PBEsol relaxation in VASP, 3 runs (64 atoms): 80 to 410 s each on 32 vCPUs (AMD EPYC, Intel Xeon)."]}